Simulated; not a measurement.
{"formula": "CaAl2Si2", "space_group": "P-3m1", "property": "phonon-limited electrical resistivity", "method": {"name": "An attempt at harmonic phonons and their coupling to the electrons by linear response in r²SCAN, without spin–orbit coupling, and then at the Boltzmann equation, whose result our own script scales to the converged plasma energy", "program": "dft"}, "notes": ["The DFT code relaxed the crystal again in r²SCAN, where its volume is the same. Linear response gave its harmonic phonons and their coupling to the electrons, on a mesh that stands for a supercell 12 Å wide. The electrons' smearing of 0.4 eV, with which the phonons were calculated, can hide a weak charge-density wave. For the sums over the Fermi surface, the phonons and their coupling were interpolated onto a much denser mesh."], "caution": "Some of these results are doubtful; see the notes after them.", "values": {"resistivity_300K_microohm_cm": null}, "structure": {"cell": {"a": 4.139, "c": 7.103}, "sites": [["Ca", "1a", 0, 0, 0], ["Al", "2d", "1/3", "2/3", 0.3713], ["Si", "2d", "1/3", "2/3", 0.7346]], "relaxed_in": "r²SCAN", "starting_structure": "a measured one from the Crystallography Open Database"}, "ground_state": {"method": "r²SCAN", "program": "dft", "energy_above_hull_meV_per_atom": 0, "magnetic_order": "none"}, "notes_on_the_results": {"notes": ["No value is given. It is a semimetal or a poor metal, with a plasma energy of 1.3 eV in r²SCAN, whose few carriers depend too much on the functional and the mesh.", "The run's numbers follow all the same. They may be far off.", "By the Boltzmann equation, phonons give a perfect crystal 89.4 μΩ cm at 300 K, as the inverse of its mean conductivity. It is 70.1 in the plane of a and b, and 200 along c.", "Carriers, in r²SCAN: a plasma energy of 1.31 eV, 0.09 states per eV per atom at the Fermi level, and a root mean square speed of 0.39 × 10⁶ m/s. The plasma energy is a root mean square over directions. It is 1.49 in the plane of a and b, and 0.852 along c.", "Scattering: λ = 0.14, and λ_tr = 0.15 with each collision counted by how much it turns the current. Half of λ_tr comes from phonons under 22.8 meV. The lifetime, by Drude's formula, is 31.9 fs.", "In μΩ cm, the resistivity is 1207 λ_tr over the square of the plasma energy in eV, times 0.90 for how fully 300 K excites the phonons, and times 0.95 for the rest: the current favours the states that scatter least, and the bands change within kT of the Fermi level. With only the temperature and the phonons' excitation changed, as in Ziman's formula, it rises by 0.398% per K at 300 K, and falls to 10.1 μΩ cm at 77 K, where that formula errs high. Half of the resistivity at 77 K comes from phonons under 16.8 meV.", "The mean free path, weighted by the current, is 13.3 nm. A square wire 8 nm wide along a, the best of three directions at right angles, would have 158 μΩ cm, if its walls scatter every electron diffusely. Wires in other directions may differ: in our two tests on cubic metals, they gave up to 7% more in NiAl, and about twice as much in ReO₃.", "By Drude's formula, the resistivity is scaled from the plasma energy on the Fermi surface's mesh to the converged one. The mean free path isn't scaled, and its change with the mesh isn't given. With an eighth of the points on the mesh for the Fermi surface, the resistivity comes out 6% lower, and changes by up to 7% along single directions, and the wire's differs by 3%. That is usually mostly the coarser mesh's own error, and no error bar. The full mesh's density of states is within 3% of the converged one. The phonons' own mesh wasn't refined. At q = (0.5, 0, 0) and q = (0.5, 0, 0.5) in the reciprocal axes of the cell that is given, where a distortion would double the primitive cell, the phonons are merely interpolated, so an instability there could be missed."], "on_the_method": {"known_error": "In our tests it gave 0.35 to 1.6 times the measured resistivities of 37 compounds, and typically 0.85 times. Those runs had passed the checks that this one failed."}}, "run_times": {"this_property": ["r²SCAN single point, 2 runs (5 atoms): 4 s (144 k-points) and 6 s (972 k-points) on 4 vCPUs (Intel Xeon).", "r²SCAN relaxation (5 atoms, 450 k-points, 2 steps): 8 s on 4 vCPUs (Intel Xeon).", "r²SCAN DFPT electron–phonon coupling with its ground state, Boltzmann resistivity and Eliashberg equations (5 atoms, 486 k-points, 18-point q-mesh, 9,216-point fine k- and q-mesh): 11 min on 16 vCPUs (Intel Xeon).", "Together these used 3.0 vCPU-hours."]}}